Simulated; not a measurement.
{"formula": "As2SeS2", "space_group": "P2_1/c", "property": "self-trapping of a carrier as a small polaron", "of": {"carrier": "electron"}, "method": {"name": "r²SCAN+rVV10 supercell at one k-point, searched from several distortions in PBEsol, with the carrier's self-interaction avoided by taking its energy from an orbital of the distorted, neutral cell and its forces from a run with a twentieth of it", "program": "VASP 6.6.1, with our DFT code for the permittivities", "known_error": "In 34 cases in oxides and halides, of which only three were free holes, it agreed with measurement on whether a carrier traps itself."}, "notes": ["A starting distortion around a single atom was calculated for As, and for no other element.", "Only a few of the crystal's bonds and sites were distorted, so a trap elsewhere isn't ruled out.", "The remaining notes are on the crystal's structure and ground state.", "The gap in r²SCAN+rVV10 is typically 20 to 30% too narrow, by our tests."], "caution": "The crystal's structure or ground state is in some doubt; see the notes after the results.", "structure": {"cell": {"a": 4.483, "b": 9.458, "c": 11.921, "beta": 107.48}, "sites": [["As", "4e", 0.053, 0.1288, 0.2785], ["As", "4e", 0.2881, 0.673, 0.9833], ["Se", "4e", 0.1802, 0.0825, 0.6633], ["S", "4e", 0.0602, 0.7044, 0.5987], ["S", "4e", 0.3688, 0.6313, 0.3831]], "relaxed_in": "r²SCAN+rVV10", "starting_structure": "a calculated one from the Alexandria database"}, "values": {"trapping_energy_eV": 0.0}, "ground_state": {"method": "r²SCAN+rVV10", "program": "our DFT code", "energy_above_hull_meV_per_atom": 20, "magnetic_order": "none"}, "notes_on_the_results": {"notes": ["The supercell has 60 atoms, and its images lie 9.5 Å apart. In that cell, at one mean-value k-point, away from Γ, VASP relaxed three starting distortions with PBEsol, in which none bound the electron, and then the likeliest of them with r²SCAN+rVV10. In r²SCAN+rVV10, at that k-point, the undistorted cell's lowest empty orbital is 50% on As, 30% on Se and 19% on S, counting only what lies within spheres about the atoms, which would miss much of it if it is s-like.", "No self-trapped electron was found. From the likeliest starting structure it spread too far to count as localised in both functionals, even when the forces that it exerts on the atoms were artificially increased. So the trapping energy is given as 0. A large polaron, wider than the cell, isn't ruled out.", "The remaining notes are on the crystal's structure and ground state.", "The crystal lies 20 meV per atom above another structure of this formula, one from our own calculations in space group P2_1/c too but with its atoms arranged differently."]}, "run_times": {"this_property": ["Our DFT code, r²SCAN single point, 2 runs (20 atoms): 12 s (20 k-points) and 32 s (84 k-points) on 4 vCPUs (Intel Xeon 6975P-C).", "Our DFT code, r²SCAN single point with band energies, 2 runs (20 atoms, 20 k-points): 24 s (bands at 19 k-points) and 32 s (bands at 63 k-points) on 4 vCPUs.", "Our DFT code, r²SCAN DFPT Γ-point phonons, permittivity and Born charges with their ground state (20 atoms, 48 k-points, further k-points of its own for the field's response): 8 s on one H100 GPU."]}}